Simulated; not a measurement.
{"formula": "NaVO3", "space_group": "C2/c", "property": "electric field gradients and quadrupole couplings", "method": {"name": "r²SCAN", "program": "dft", "known_error": "In our tests on 74 crystals, 83 quadrupole couplings of various elements lay typically 10% from the measured ones, and within 25% four times in five, though small ones can be far off."}, "notes": ["The gradients are for atoms at rest. Vzz is the tensor's principal value of largest size. A coupling is the size of eQVzz/h, for the isotope's tabulated quadrupole moment Q (Stone, IAEA, INDC(NDS)-0833, 2021). A site's number counts its element's sites in the structure's order.", "The remaining notes are on the crystal's structure and ground state.", "A measured crystal that otherwise matches it is reported with a distortion to a lower symmetry, which the calculated one lacks.", "In a chromate or an alkali metal's vanadate, the gap in r²SCAN can be too wide, as four were by 15 to 23% in our tests."], "values": {"sites": {"Na1": {"Vzz_1e21_V_per_m2": 0.23, "asymmetry": 0.43, "Vzz_axis": "towards a neighbouring O", "isotope": "23Na", "quadrupole_coupling_size_MHz": 0.582, "highest_NQR_line_MHz": 0.3}, "Na2": {"Vzz_1e21_V_per_m2": 0.55, "asymmetry": 0.19, "Vzz_axis": "at 48° to its shortest bond (to O)", "isotope": "23Na", "quadrupole_coupling_size_MHz": 1.37, "highest_NQR_line_MHz": 0.689}, "V": {"Vzz_1e21_V_per_m2": -3.49, "asymmetry": 0.58, "isotope": "51V", "quadrupole_coupling_size_MHz": 4.39, "highest_NQR_line_MHz": 0.907}, "O1": {"Vzz_1e21_V_per_m2": -3.1, "asymmetry": 0.23, "isotope": "17O", "quadrupole_coupling_size_MHz": 1.92, "highest_NQR_line_MHz": 0.569}, "O2": {"Vzz_1e21_V_per_m2": -2.61, "asymmetry": 0.39, "isotope": "17O", "quadrupole_coupling_size_MHz": 1.62, "highest_NQR_line_MHz": 0.471}, "O3": {"Vzz_1e21_V_per_m2": 3.65, "asymmetry": 0.18, "isotope": "17O", "quadrupole_coupling_size_MHz": 2.26, "highest_NQR_line_MHz": 0.673}}}, "structure": {"cell": {"a": 10.615, "b": 9.424, "c": 5.877, "beta": 109.62}, "sites": [["Na", "4e", 0, 0.088, 0.25], ["Na", "4e", 0, 0.7159, 0.25], ["V", "8f", 0.2078, 0.4102, 0.2327], ["O", "8f", 0.1276, 0.1001, 0.6662], ["O", "8f", 0.1434, 0.2513, 0.1738], ["O", "8f", 0.1476, 0.4967, 0.4498]], "relaxed_in": "r²SCAN", "starting_structure": "a measured one from the Crystallography Open Database"}, "ground_state": {"method": "r²SCAN", "program": "dft", "energy_above_hull_meV_per_atom": 0, "magnetic_order": "none"}, "notes_on_the_results": {"notes": ["The remaining notes are on the crystal's structure and ground state.", "The crystal's relaxation began in space group Cc with 20 atoms in the primitive cell, and ended within 0.03 Å of the higher symmetry of space group C2/c."]}, "run_times": {"this_property": ["r²SCAN single point with electric field gradients (20 atoms, 144 k-points): 9 s on 16 vCPUs (AMD EPYC)."]}}